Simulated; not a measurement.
{"formula": "Zr6CoAl2", "space_group": "P-62m", "property": "electric field gradients and quadrupole couplings", "method": {"name": "r²SCAN", "program": "dft", "known_error": "In our tests on 74 crystals, none a known magnet or with a U, 83 quadrupole couplings lay typically 10% from the measured ones, but small ones can be far off, and in four salts with nearly degenerate d orbitals Fe's Mössbauer splittings were mostly 1.6 to 3 times too large."}, "notes": ["The gradients are for atoms at rest. Vzz is the tensor's principal value of largest size. A coupling is the size of eQVzz/h, for the isotope's tabulated quadrupole moment Q (Stone, IAEA, INDC(NDS)-0833, 2021). A site's number counts its element's sites in the structure's order.", "The gradients are those of the magnetic state, whose order, uneven filling of the orbitals or slight distortion can give a site a gradient or an asymmetry that the structure's symmetry forbids. Where it makes a site's atoms differ, the largest is given. An NQR line leaves out the hyperfine field of that order, which would split it.", "The remaining notes are on the crystal's structure and ground state.", "r²SCAN puts the magnetic metals Cr, Fe and Co too low in energy beside many of their compounds, so one that has been made can seem unstable, most of all where that element is among its competing phases."], "caution": "Some of these results are doubtful; see the notes after them.", "values": {"sites": {"Zr1": {"Vzz_1e21_V_per_m2": -8.95, "asymmetry": 0.14, "isotope": "91Zr", "quadrupole_coupling_size_MHz": 38.1, "highest_NQR_line_MHz": 11.4}, "Zr2": {"Vzz_1e21_V_per_m2": 2.19, "asymmetry": 0.37, "isotope": "91Zr", "quadrupole_coupling_size_MHz": 9.33, "highest_NQR_line_MHz": 2.73}, "Co": {"Vzz_1e21_V_per_m2": 9.26, "asymmetry": 0.0, "isotope": "59Co", "quadrupole_coupling_size_MHz": 94.0, "highest_NQR_line_MHz": 20.1}, "Al": {"Vzz_1e21_V_per_m2": 2.93, "asymmetry": 0.0, "Vzz_axis": "along c", "isotope": "27Al", "quadrupole_coupling_size_MHz": 10.4, "highest_NQR_line_MHz": 3.12}}}, "structure": {"cell": {"a": 7.929, "c": 3.336}, "sites": [["Zr", "3f", 0.4018, 0, 0], ["Zr", "3g", 0.752, 0, 0.5], ["Co", "1a", 0, 0, 0], ["Al", "2d", "1/3", "2/3", 0.5]], "relaxed_in": "r²SCAN", "starting_structure": "a calculated one from the Materials Project"}, "ground_state": {"method": "r²SCAN", "program": "dft", "energy_above_hull_meV_per_atom": 9, "magnetic_order": "ferromagnetic", "kind_of_order_is_decided_in_this_method": false}, "notes_on_the_results": {"notes": ["By Löwdin's projections, Al's p orbital along the axis of Vzz holds 0.73 electrons, and the two across it 0.92 each on average. These counts move charge from anions to cations, so they compare only between sites with like neighbours, and to about 0.03 electron. So small an imbalance says little about the gradient.", "At Zr1, Zr2 and Co, a coarser mesh of k-points may change the gradient by up to a quarter, or by 0.04 × 10²¹ V/m² where it is small.", "The remaining notes are on the crystal's structure and ground state.", "The magnetic order is undecided, since the lowest states are too close to rank with confidence. DFT often gives a metal weak moments that the real one lacks, so this one's may not be real."]}, "run_times": {"this_property": ["r²SCAN single point with electric field gradients, 2 runs (9 atoms, spin-polarised): 70 s (2,904 k-points) and 80 s (1,216 k-points) on 16 vCPUs.", "r²SCAN single point (9 atoms, 735 k-points, spin-polarised): 61 s on 16 vCPUs (AMD EPYC).", "Together these used 56 vCPU-minutes."]}}